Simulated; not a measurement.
{"material": "LaSc₀.₂₅Lu₀.₇₅O₃/LaAl₀.₂₅In₀.₇₅O₃ on LaSc₀.₂₅Lu₀.₇₅O₃(001)", "family": "junctions of perovskite oxides", "design": {"substrate": "LaSc0.25Lu0.75O3", "face": "001", "first": "LaSc0.25Lu0.75O3", "second": "LaAl0.25In0.75O3"}, "junction": "LaSc₀.₂₅Lu₀.₇₅O₃/LaAl₀.₂₅In₀.₇₅O₃ on LaSc₀.₂₅Lu₀.₇₅O₃(001)", "structure": "perovskite", "substrate": "LaSc₀.₂₅Lu₀.₇₅O₃", "face": "(001)", "method": {"program": "dft", "version": "0.2.0 for most permittivities and relaxations of superlattices for the spin–orbit shift of a valence edge with Lu 4f", "settings": "PAW at 520 eV. Each layer is relaxed in r²SCAN as a strained bulk crystal. Its band edges are those of a dielectric-dependent hybrid, which is PBE0 with its share of exact exchange set once to the inverse of the layer's electronic permittivity in r²SCAN. r²SCAN adds the shifts from a finer k-mesh and from spin–orbit coupling. The potentials at the atoms of an r²SCAN superlattice line up the two layers, whose middles are held while the interfaces relax, and the barriers are the mean of its two interfaces'. Its mesh is 2×2×2 wherever r²SCAN's shifts on that are within 0.02 eV of those on the hybrids' usual mesh."}, "check_against_measurements": {"summary": "The barrier for holes was compared with five measured junctions (Schafranek et al., 2011; Treske et al., 2015; Baniecki et al., 2017; Kim et al., 2019; Hoffmann et al., 2026), which are too few for a verdict. Two of the five are photoemission values that their authors think 0.3 and 0.4 eV too small, and two more junctions were left out since laboratories disagree. Its mean error was 0.58 eV in a value, more than the measured values' mean size of 0.34 eV, and 0.43 eV in a change between two junctions, which beats predicting no change (0.73 eV) only through one of the five. Two barriers calculated as 1.1 eV were measured as 0.16 and 0.30 eV, and one calculated as −0.54 eV as 0.15 eV. HSE06, which hadn't been chosen beforehand, did better on the same five, with 0.37 eV in a value and 0.16 eV in a change. The barrier for electrons did worse than predicting no change, with a mean error of 1.2 eV on six junctions, whose values were derived from valence offsets and gaps, or from tunnelling fits that their authors call underestimates (Kim et al., 2017 and 2019; Cho et al., 2021). Alloys and the gaps are unchecked.", "properties": {"barrier for holes": {"bar": "missed, with too few cases, an error in a change of 0.43 eV, against a bar of 0.35 and 0.73 for predicting no change, and an error in a value of 0.58 eV, against a bar of 0.17", "least_change_taken_as_resolved": "0.75 eV"}}, "failed": {"barrier for electrons": "an error in a change of 0.83 eV, against a bar of 0.13 and 0.27 for predicting no change"}}, "warnings": "An alloy is one small ordered cell, the interfaces are undoped, and the atoms don't vibrate. Whether a layer could be grown, or would relax its strain, separate or take another structure, is untested. Each bulk layer keeps a centre of inversion, so a ferroelectric is calculated unpolarised. The superlattice's free planes can polarise. In five junctions with a titanate, barring their moves in the plane changed the r²SCAN line-up by up to 0.05 eV. Relaxed in the DFT code's r²SCAN, eleven alloys' lattice constants lay from 0.1% below to 0.8% above the interpolated ones, so an alloy's strains can be out by that much. Two B cations in equal amounts are in rock-salt order, whose gap may be far from a random alloy's. The layers share an AO plane at one interface and a BO₂ plane at the other, and the barriers are the mean of the two. Those planes leave no charge even where the cations' valences differ, so any electron gas is left out.", "definitions": "The barrier for electrons is the second layer's conduction edge less the first's, and that for holes is the first's valence edge less the second's. Of the four methods, the last is the result. The substrate only sets the lattice in the plane. Strain is positive under tension, against a lattice that in an alloy is interpolated linearly between calculated ones.", "barriers_from_the_first_layer_into_the_second_eV": {"r²SCAN": {"electrons": -0.949, "holes": 0.259}, "HSE06": {"electrons": -1.473, "holes": -0.012}, "dielectric-dependent hybrid": {"electrons": -1.473, "holes": 0.005}, "that hybrid with spin–orbit coupling": {"electrons": -1.477, "holes": 0.039}}, "calculated_alignment": "between straddling and staggered, as one barrier is under 0.1 eV", "layers": [{"material": "LaSc₀.₂₅Lu₀.₇₅O₃", "is_an_ordered_model_of_an_alloy": true, "strains_along_the_cell_vectors_in_the_plane_percent": [0.0, 0.0], "principal_strains_in_the_plane_percent": [0.0, 0.0], "strain_along_the_growth_percent": 0.1, "mean_bonds_A": {"Sc–O": 2.132, "Lu–O": 2.203}, "warning": "The check against measurements took every spin–orbit shift from r²SCAN, so it doesn't test this layer's valence edge's, which is the hybrid's own.", "spin_orbit_shift_of_the_valence_edge": {"method": "the dielectric-dependent hybrid, in the DFT code's", "k_mesh": [2, 2, 2], "eV": 0.037}, "mean_B_O_B_angles_degrees": {"in the plane": 144.6, "across the plane": 141.7}, "electronic_permittivity_r2scan": 4.43, "share_of_exact_exchange": 0.225, "orbitals_of_the_edges_r2scan": {"valence": {"O 2p": 0.685, "Lu 5p": 0.007, "Lu 4f": 0.284, "La 5d": 0.015, "La 4f": 0.006}, "conduction": {"O 2p": 0.022, "Sc 3d": 0.286, "Lu 5d": 0.192, "La 5d": 0.104, "La 4f": 0.394}}, "gap_eV": {"r²SCAN": 4.325, "HSE06": 6.008, "dielectric-dependent hybrid": 6.49, "that hybrid with spin–orbit coupling": 6.46}, "structure_before_relaxing_A": {"symbols": ["O", "O", "O", "O", "O", "O", "O", "O", "O", "O", "O", "O", "Sc", "Lu", "Lu", "Lu", "La", "La", "La", "La"], "cell": [[5.869, 0.0, 0.0], [0.0, 5.869, 0.0], [0.0, 0.0, 8.301]], "positions": [[1.320525, 1.613975, -0.2075], [4.255025, 1.320525, 0.2075], [1.613975, 4.548475, -0.2075], [4.548475, 4.255025, 0.2075], [0.293485, 0.0, 2.07525], [2.641015, 2.9345, 2.07525], [1.320525, 1.613975, 4.358], [4.255025, 1.320525, 3.943], [1.613975, 4.548475, 4.358], [4.548475, 4.255025, 3.943], [-0.293485, 0.0, 6.22575], [3.227985, 2.9345, 6.22575], [0.0, 0.0, 0.0], [2.9345, 2.9345, 0.0], [0.0, 0.0, 4.1505], [2.9345, 2.9345, 4.1505], [2.9345, 0.0, 2.07525], [0.0, 2.9345, 2.07525], [2.9345, 0.0, 6.22575], [0.0, 2.9345, 6.22575]]}, "structure_after_relaxing_A": {"symbols": ["O", "O", "O", "O", "O", "O", "O", "O", "O", "O", "O", "O", "Sc", "Lu", "Lu", "Lu", "La", "La", "La", "La"], "cell": [[5.869, 0.0, 0.0], [0.0, 5.869, 0.0], [0.016425, -0.0278, 8.309217]], "positions": [[1.170336, 1.696155, 7.829001], [4.163558, 1.156516, 0.486239], [1.721867, 4.684685, 7.822978], [4.715089, 4.145046, 0.480216], [0.66996, 0.247978, 2.026892], [2.25747, 3.193745, 2.072764], [1.155357, 1.77517, 4.682999], [4.088941, 1.128522, 3.616834], [1.796484, 4.712679, 4.692384], [4.730068, 4.066031, 3.626218], [5.215465, -0.275778, 6.282325], [3.627955, 2.647456, 6.236453], [0.0, -0.0, 0.0], [2.9345, 2.9345, -0.0], [0.008213, -0.0139, 4.154609], [2.942713, 2.9206, 4.154609], [3.010972, -0.256927, 2.042624], [-0.062788, 2.661341, 2.03832], [2.874453, 0.229128, 6.266593], [0.079213, 3.17986, 6.270898]]}}, {"material": "LaAl₀.₂₅In₀.₇₅O₃", "is_an_ordered_model_of_an_alloy": true, "strains_along_the_cell_vectors_in_the_plane_percent": [2.6, 2.6], "principal_strains_in_the_plane_percent": [2.6, 2.6], "strain_along_the_growth_percent": -1.83, "mean_bonds_A": {"In–O": 2.178, "Al–O": 1.989}, "mean_B_O_B_angles_degrees": {"in the plane": 149.1, "across the plane": 144.4}, "electronic_permittivity_r2scan": 4.45, "share_of_exact_exchange": 0.225, "orbitals_of_the_edges_r2scan": {"valence": {"O 2p": 0.941, "In 4d": 0.013, "La 5p": 0.012, "La 5d": 0.015, "La 4f": 0.015}, "conduction": {"O 2s": 0.244, "O 2p": 0.164, "In 5s": 0.321, "Al 3s": 0.028, "La 5s": 0.02, "La 6s": 0.205, "La 5d": 0.007, "La 4f": 0.011}}, "gap_eV": {"r²SCAN": 3.635, "HSE06": 4.523, "dielectric-dependent hybrid": 5.021, "that hybrid with spin–orbit coupling": 5.022}, "structure_before_relaxing_A": {"symbols": ["O", "O", "O", "O", "O", "O", "O", "O", "O", "O", "O", "O", "In", "In", "In", "Al", "La", "La", "La", "La"], "cell": [[5.869, 0.0, 0.0], [0.0, 5.869, 0.0], [0.0, 0.0, 7.965151]], "positions": [[1.320525, 1.613975, -0.199136], [4.255025, 1.320525, 0.199136], [1.613975, 4.548475, -0.199136], [4.548475, 4.255025, 0.199136], [0.293439, 0.0, 1.991288], [2.641061, 2.9345, 1.991288], [1.320525, 1.613975, 4.181711], [4.255025, 1.320525, 3.783439], [1.613975, 4.548475, 4.181711], [4.548475, 4.255025, 3.783439], [-0.293439, 0.0, 5.973863], [3.227939, 2.9345, 5.973863], [0.0, 0.0, 0.0], [2.9345, 2.9345, 0.0], [0.0, 0.0, 3.982575], [2.9345, 2.9345, 3.982575], [2.9345, 0.0, 1.991288], [0.0, 2.9345, 1.991288], [2.9345, 0.0, 5.973863], [0.0, 2.9345, 5.973863]]}, "structure_after_relaxing_A": {"symbols": ["O", "O", "O", "O", "O", "O", "O", "O", "O", "O", "O", "O", "In", "In", "In", "Al", "La", "La", "La", "La"], "cell": [[5.869, 0.0, 0.0], [0.0, 5.869, 0.0], [-0.001879, 0.057541, 7.941127]], "positions": [[1.137127, 1.858623, 7.500969], [4.062745, 1.136143, 0.39084], [1.804376, 4.790398, 7.550288], [4.729994, 4.067919, 0.440158], [0.623198, 0.256248, 2.004384], [2.365433, 3.146557, 2.139141], [1.336083, 1.812849, 4.371105], [4.086596, 1.339906, 3.562231], [1.780525, 4.586635, 4.378896], [4.531038, 4.113692, 3.570022], [5.243923, -0.198707, 5.936743], [3.501688, 2.779984, 5.801986], [-0.0, -0.0, 0.0], [2.9345, 2.9345, -0.0], [-0.000939, 0.028771, 3.970564], [2.933561, 2.963271, 3.970564], [2.99336, -0.275283, 2.038309], [-0.037106, 2.706991, 2.045464], [2.873761, 0.332824, 5.902818], [0.035228, 3.219551, 5.895663]]}}], "superlattice": {"thicknesses_A": {"LaAl₀.₂₅In₀.₇₅O₃": 21.8, "LaSc₀.₂₅Lu₀.₇₅O₃": 27.0}, "atoms_held": [1, 3, 6, 8, 11, 14, 17, 20, 23, 26, 29, 31, 34, 36, 39, 42, 45, 48, 51, 53, 56, 59, 63, 66, 70, 73, 76, 79, 82, 85, 89, 92, 95, 98, 102, 105, 108, 111, 115, 118], "structure_before_relaxing_A": {"symbols": ["O", "O", "O", "O", "O", "O", "O", "O", "O", "O", "O", "O", "O", "O", "O", "O", "O", "O", "O", "O", "O", "O", "O", "O", "O", "O", "O", "O", "O", "O", "O", "O", "O", "In", "In", "In", "In", "In", "In", "In", "In", "Al", "Al", "Al", "La", "La", "La", "La", "La", "La", "La", "La", "La", "La", "La", "O", "O", "O", "O", "O", "O", "O", "O", "O", "O", "O", "O", "O", "O", "O", "O", "O", "O", "O", "O", "O", "O", "O", "O", "O", "O", "O", "O", "O", "O", "O", "O", "O", "O", "O", "O", "O", "O", "O", "Sc", "Sc", "Sc", "Lu", "Lu", "Lu", "Lu", "Lu", "Lu", "Lu", "Lu", "Lu", "Lu", "La", "La", "La", "La", "La", "La", "La", "La", "La", "La", "La", "La", "La"], "cell": [[5.869, 0.0, 0.0], [0.0, 5.869, 0.0], [0.048214, 0.067888, 48.843054]], "positions": [[1.18722, 1.86897, 48.402896], [1.137127, 1.858623, 7.500969], [1.135248, 1.916164, 15.442096], [4.060866, 1.193684, 8.331967], [4.058987, 1.251225, 16.273094], [1.854469, 4.800745, 48.452215], [1.804376, 4.790398, 7.550288], [1.802497, 4.847939, 15.491415], [4.728115, 4.12546, 8.381285], [4.726236, 4.183001, 16.322412], [0.623198, 0.256248, 2.004384], [0.621319, 0.313789, 9.945511], [0.61944, 0.37133, 17.886638], [2.365433, 3.146557, 2.139141], [2.363554, 3.204098, 10.080268], [2.361675, 3.261639, 18.021395], [1.336083, 1.812849, 4.371105], [1.334204, 1.87039, 12.312232], [1.332325, 1.927931, 20.253359], [4.086596, 1.339906, 3.562231], [4.084717, 1.397447, 11.503358], [4.082838, 1.454988, 19.444485], [1.780525, 4.586635, 4.378896], [1.778646, 4.644176, 12.320023], [1.776767, 4.701717, 20.26115], [4.531038, 4.113692, 3.570022], [4.529159, 4.171233, 11.511149], [4.52728, 4.228774, 19.452276], [5.243923, 5.670293, 5.936743], [5.242044, 5.727834, 13.87787], [3.501688, 2.779984, 5.801986], [3.499809, 2.837525, 13.743113], [3.49793, 2.895066, 21.68424], [-0.0, -0.0, -0.0], [5.867121, 0.057541, 7.941127], [5.865242, 0.115082, 15.882254], [2.932621, 2.992041, 7.941127], [2.930742, 3.049582, 15.882254], [5.868061, 0.028771, 3.970564], [5.866182, 0.086312, 11.911691], [5.864303, 0.143853, 19.852818], [2.933561, 2.963271, 3.970564], [2.931682, 3.020812, 11.911691], [2.929803, 3.078353, 19.852818], [2.99336, 5.593717, 2.038309], [2.991481, 5.651258, 9.979436], [2.989602, 5.708799, 17.920563], [5.831894, 2.706991, 2.045464], [5.830015, 2.764532, 9.986591], [5.828136, 2.822073, 17.927718], [2.873761, 0.332824, 5.902818], [2.871882, 0.390365, 13.843945], [0.035228, 3.219551, 5.895663], [0.033349, 3.277092, 13.83679], [0.03147, 3.334633, 21.777917], [1.15285, 1.875242, 23.435187], [1.169275, 1.847442, 31.744404], [1.1857, 1.819642, 40.053621], [4.162497, 1.307803, 24.401642], [4.178922, 1.280003, 32.710859], [4.195347, 1.252203, 41.020076], [4.163558, 1.156516, 0.486239], [1.704381, 4.863772, 23.429164], [1.720806, 4.835972, 31.738381], [1.737231, 4.808172, 40.047598], [4.714028, 4.296333, 24.395619], [4.730453, 4.268533, 32.704836], [4.746878, 4.240733, 41.014053], [4.715089, 4.145046, 0.480216], [0.668899, 0.399265, 25.942295], [0.685324, 0.371465, 34.251512], [0.701749, 0.343665, 42.560729], [2.256409, 3.345032, 25.988167], [2.272834, 3.317232, 34.297384], [2.289259, 3.289432, 42.606601], [1.154296, 1.926457, 28.598402], [1.170721, 1.898657, 36.907619], [1.187146, 1.870857, 45.216836], [4.08788, 1.279809, 27.532237], [4.104305, 1.252009, 35.841454], [4.12073, 1.224209, 44.150671], [1.795423, 4.863966, 28.607787], [1.811848, 4.836166, 36.917004], [1.828273, 4.808366, 45.226221], [4.729007, 4.217318, 27.541621], [4.745432, 4.189518, 35.850838], [4.761857, 4.161718, 44.160055], [5.197979, 5.772309, 21.888511], [5.214404, 5.744509, 30.197728], [5.230829, 5.716709, 38.506945], [5.247254, 5.688909, 46.816162], [3.626894, 2.798743, 30.151856], [3.643319, 2.770943, 38.461073], [3.659744, 2.743143, 46.77029], [5.867939, 0.151287, 23.915403], [5.884364, 0.123487, 32.22462], [5.900789, 0.095687, 40.533837], [2.933439, 3.085787, 23.915403], [2.949864, 3.057987, 32.22462], [2.966289, 3.030187, 40.533837], [2.9345, 2.9345, -0.0], [5.876152, 0.137387, 28.070012], [5.892577, 0.109587, 36.379229], [5.909002, 0.081787, 44.688446], [2.941652, 3.071887, 28.070012], [2.958077, 3.044087, 36.379229], [2.974502, 3.016287, 44.688446], [3.009911, 5.76336, 25.958027], [3.026336, 5.73556, 34.267244], [3.042761, 5.70776, 42.576461], [5.805151, 2.812628, 25.953723], [5.821576, 2.784828, 34.26294], [5.838001, 2.757028, 42.572157], [2.856967, 0.408215, 21.872779], [2.873392, 0.380415, 30.181996], [2.889817, 0.352615, 38.491213], [2.906242, 0.324815, 46.80043], [0.078152, 3.331147, 30.186301], [0.094577, 3.303347, 38.495518], [0.111002, 3.275547, 46.804735]]}, "structure_after_relaxing_A": {"symbols": ["O", "O", "O", "O", "O", "O", "O", "O", "O", "O", "O", "O", "O", "O", "O", "O", "O", "O", "O", "O", "O", "O", "O", "O", "O", "O", "O", "O", "O", "O", "O", "O", "O", "In", "In", "In", "In", "In", "In", "In", "In", "Al", "Al", "Al", "La", "La", "La", "La", "La", "La", "La", "La", "La", "La", "La", "O", "O", "O", "O", "O", "O", "O", "O", "O", "O", "O", "O", "O", "O", "O", "O", "O", "O", "O", "O", "O", "O", "O", "O", "O", "O", "O", "O", "O", "O", "O", "O", "O", "O", "O", "O", "O", "O", "O", "Sc", "Sc", "Sc", "Lu", "Lu", "Lu", "Lu", "Lu", "Lu", "Lu", "Lu", "Lu", "Lu", "La", "La", "La", "La", "La", "La", "La", "La", "La", "La", "La", "La", "La"], "cell": [[5.869, 0.0, 0.0], [0.0, 5.869, 0.0], [0.048214, 0.067888, 48.843054]], "positions": [[1.189382, 1.847409, 48.371338], [1.137127, 1.858623, 7.500969], [1.131914, 1.913965, 15.451371], [4.060866, 1.193684, 8.331967], [4.050933, 1.242483, 16.281824], [1.805543, 4.776818, 48.369373], [1.804376, 4.790398, 7.550288], [1.802617, 4.847218, 15.502639], [4.728115, 4.12546, 8.381285], [4.727904, 4.174815, 16.336176], [0.643556, 0.251293, 1.991888], [0.621319, 0.313789, 9.945511], [0.602832, 0.363226, 17.916973], [2.377941, 3.138973, 2.163754], [2.363554, 3.204098, 10.080268], [2.366123, 3.254155, 18.039953], [1.34411, 1.808791, 4.3797], [1.334204, 1.87039, 12.312232], [1.328989, 1.925279, 20.276999], [4.100916, 1.339672, 3.590705], [4.084717, 1.397447, 11.503358], [4.073658, 1.442435, 19.467542], [1.786946, 4.588205, 4.397225], [1.778646, 4.644176, 12.320023], [1.768978, 4.699316, 20.281995], [4.537906, 4.112619, 3.589411], [4.529159, 4.171233, 11.511149], [4.525017, 4.224162, 19.484851], [5.251179, 5.671016, 5.937148], [5.242044, 5.727834, 13.87787], [3.498776, 2.785284, 5.812896], [3.499809, 2.837525, 13.743113], [3.486356, 2.901095, 21.706022], [-0.029514, 0.004129, -0.048185], [5.867121, 0.057541, 7.941127], [5.861709, 0.111833, 15.896891], [2.932621, 2.992041, 7.941127], [2.930618, 3.045729, 15.891212], [5.884757, 0.020735, 3.966954], [5.866182, 0.086312, 11.911691], [5.849218, 0.144283, 19.904003], [2.923009, 2.971595, 3.989542], [2.931682, 3.020812, 11.911691], [2.940738, 3.061324, 19.8742], [3.002909, 5.617683, 2.092024], [2.991481, 5.651258, 9.979436], [2.979153, 5.703272, 17.93461], [5.826093, 2.694162, 2.064466], [5.830015, 2.764532, 9.986591], [5.831365, 2.818851, 17.951205], [2.882278, 0.334353, 5.917944], [2.871882, 0.390365, 13.843945], [0.031062, 3.218629, 5.90073], [0.033349, 3.277092, 13.83679], [0.044141, 3.331411, 21.81393], [1.127284, 1.911403, 23.408732], [1.169275, 1.847442, 31.744404], [1.185301, 1.818991, 40.04763], [4.155677, 1.320364, 24.31974], [4.178922, 1.280003, 32.710859], [4.195117, 1.250763, 41.008494], [4.084118, 1.12551, 0.476912], [1.738581, 4.912698, 23.419149], [1.720806, 4.835972, 31.738381], [1.73619, 4.805764, 40.043113], [4.730336, 4.291722, 24.324413], [4.730453, 4.268533, 32.704836], [4.744093, 4.240786, 41.004632], [4.742363, 4.07826, 0.466741], [0.671108, 0.411905, 25.919497], [0.685324, 0.371465, 34.251512], [0.708202, 0.343469, 42.543132], [2.261006, 3.355955, 25.941386], [2.272834, 3.317232, 34.297384], [2.283944, 3.286993, 42.601631], [1.161647, 1.925446, 28.590753], [1.170721, 1.898657, 36.907619], [1.196222, 1.855699, 45.221608], [4.094683, 1.297257, 27.481663], [4.104305, 1.252009, 35.841454], [4.131874, 1.236544, 44.120729], [1.781566, 4.858979, 28.59988], [1.811848, 4.836166, 36.917004], [1.820734, 4.800628, 45.216913], [4.716599, 4.23836, 27.49045], [4.745432, 4.189518, 35.850838], [4.752208, 4.165887, 44.1327], [5.255691, 5.801729, 21.904417], [5.209174, 5.746523, 30.183854], [5.230829, 5.716709, 38.506945], [5.21491, 5.668706, 46.744666], [3.626236, 2.802153, 30.134925], [3.643319, 2.770943, 38.461073], [3.662522, 2.729936, 46.771208], [5.898089, 0.159778, 23.905348], [5.884364, 0.123487, 32.22462], [5.901168, 0.095334, 40.524464], [2.922518, 3.102512, 23.84469], [2.949864, 3.057987, 32.22462], [2.963911, 3.028257, 40.530092], [2.943902, 2.92829, 0.026139], [5.87171, 0.146698, 28.049817], [5.892577, 0.109587, 36.379229], [5.911421, 0.07864, 44.653566], [2.940491, 3.079774, 28.039033], [2.958077, 3.044087, 36.379229], [2.975419, 3.014638, 44.683415], [3.018418, 5.773402, 25.901651], [3.026336, 5.73556, 34.267244], [3.046919, 5.703576, 42.564458], [5.801995, 2.828744, 25.906653], [5.821576, 2.784828, 34.26294], [5.833859, 2.756433, 42.556866], [2.869646, 0.408311, 21.791919], [2.864656, 0.382816, 30.169483], [2.889817, 0.352615, 38.491213], [2.88907, 0.333961, 46.790375], [0.082051, 3.332895, 30.176628], [0.094577, 3.303347, 38.495518], [0.105647, 3.276429, 46.791384]]}}, "run_times": ["r²SCAN relaxation of a strained layer in the DFT code, 4 runs (20 atoms): 100 to 173 s each on 16 vCPUs (Intel Xeon).", "r²SCAN bands and permittivity of a strained layer in the DFT code, 2 runs (20 atoms): 185 to 314 s each on 16 vCPUs (Intel Xeon).", "r²SCAN, HSE06, dielectric-dependent hybrid and spin–orbit levels of a strained layer in the DFT code, 2 runs (20 atoms): 281 to 479 s each on 16 vCPUs (Intel Xeon).", "r²SCAN relaxation of the superlattice (120 atoms): 568 s on 16 vCPUs (Intel Xeon).", "r²SCAN levels of a strained layer in the DFT code, without and with spin–orbit coupling (20 atoms): 12 s on 32 vCPUs (Intel Xeon).", "dielectric-dependent hybrid levels of a strained layer in the DFT code, without and with spin–orbit coupling (20 atoms): 34 s on 32 vCPUs (AMD EPYC)."]}